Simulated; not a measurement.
{"formula": "Y4Ru2Zn", "space_group": "R-3m", "property": "plasma frequency and Fermi velocity", "method": {"name": "r²SCAN", "program": "The DFT code and BoltzTraP2 26.3.1", "known_error": "In our tests on 28 metals, its plasma frequencies missed the measured ones by 13% in the median and were mostly too high, most of all in the magnets Fe and FeSn, at 1.7 and 2.6 times the measured."}, "notes": ["BoltzTraP2 interpolated the bands from 396 irreducible k-points. The sums over the Fermi surface are at 300 K, without spin–orbit coupling. The plasma frequency is Drude's, unscreened. All electrons are taken to have one mean free path λ, which isn't calculated. Correlations that make electrons heavier are left out."], "values": {"plasma_frequency_eV": 3.86, "rms_fermi_velocity_1e5_m_per_s": 4.56, "resistivity_times_mean_free_path_1e-16_ohm_m2": 15.7, "lowest_plasma_frequency_eV": 3.45, "highest_plasma_frequency_eV": 4.05, "resistivity_times_mean_free_path_along_best_axis_1e-16_ohm_m2": 14.4, "resistivity_times_mean_free_path_along_worst_axis_1e-16_ohm_m2": 18.9}, "structure": {"cell": {"a": 4.858, "c": 23.412}, "sites": [["Y", "6c", 0, 0, 0.1288], ["Y", "6c", 0, 0, 0.3799], ["Ru", "6c", 0, 0, 0.2533], ["Zn", "3a", 0, 0, 0]], "relaxed_in": "r²SCAN", "starting_structure": "a calculated one from the Alexandria database"}, "ground_state": {"method": "r²SCAN", "program": "dft", "energy_above_hull_meV_per_atom": 55, "magnetic_order": "none"}, "notes_on_the_results": {"notes": ["The plasma frequency is 4.05 eV in the ab plane and 3.45 along c, with a root mean square of 3.86. On their own k-mesh, these sums have 0.62 states per eV and atom at the Fermi level.", "The resistivity times λ is 14.4 × 10⁻¹⁶ Ω m² in the ab plane and 18.9 along c, with a harmonic mean of 15.7."]}, "run_times": {"this_property": ["r²SCAN single point with band energies, 2 runs (7 atoms, 256 k-points): 11 s (bands at 58 k-points) and 13 s (bands at 144 k-points) on 4 vCPUs (AMD EPYC).", "r²SCAN single point with band energies, 3 runs (7 atoms, 256 k-points): from 5 s (bands at 396 k-points) to 11 s (bands at 320 k-points) on 16 vCPUs (AMD EPYC), summing to 26 s.", "BoltzTraP2, band interpolation and Boltzmann transport, 3 runs (7 atoms, 5 bands): from 4 s (144 irreducible k-points) to 6 s (396 irreducible k-points) on 4 vCPUs (AMD EPYC), summing to 15 s.", "Together these used 9.5 vCPU-minutes."]}}